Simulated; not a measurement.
{"formula": "AgHf4S8", "space_group": "R-3m", "property": "orbital make-up of the electronic states", "method": {"name": "r²SCAN, with Löwdin's projections of the states", "program": "our DFT code", "known_error": "In our tests on 61 crystals, our DFT code and VASP agreed within 0.05 eV on a centre and 1 point on a share nine times in ten, but another choice of orbitals often changes a share by 10 to 60% of itself, and typically moves a centre by 0.1 eV, or by 0.3 for an early metal's d and 0.7 for a metal's p."}, "notes": ["Our DFT code projects the states on free atoms' orbitals, made orthogonal by Löwdin's method, and our own script averages over energy, so counts and shares are approximate.", "A shell's centre is the mean energy of the middle 80% of its filled states, over all its element's atoms, and its marks are the means around their 10% and 90% points. Its count includes its share of the bonds, so a formally empty shell has one too.", "Energies are from the Fermi level, and states are counted down to −12 eV, or −17 for Hf 5d and S 3p. A shell may have gaps between its marks, so its centre is a mean and needn't be a level. Weight in a distant band can pull a mark far out, and the centre too.", "Densities of states are of both spins, and are converged to about 5%, except beside narrow peaks and in dips. Those at the Fermi level are averaged over about 0.1 eV, so beside a steep edge they take in its tail.", "The rest of the states lies in shells that aren't named, such as most elements' outer s, or in no orbital, as between the atoms. Most metals' empty p shells aren't projected on, so their neighbours' counts and shares take in part of that weight.", "These states are calculated without spin–orbit coupling, which would split Hf 5d."], "values": {"filled_shells": {"Ag 4d": {"electrons_per_atom": 9.9, "centre_eV": -4.29, "lower_mark_eV": -5.6, "upper_mark_eV": -2.6}, "Hf 5d": {"electrons_per_atom": 2.7, "centre_eV": null, "lower_mark_eV": null, "upper_mark_eV": -2.1}, "S 3p": {"electrons_per_atom": 4.6, "centre_eV": -4.21, "lower_mark_eV": -5.9, "upper_mark_eV": -2.5}}, "states_at_the_fermi_level_per_eV_per_atom": 0.36, "mean_states_per_eV_per_atom_in_ranges_from_the_fermi_level": {"−1.5 to 0 eV": 0.051, "−0.3 to 0 eV": 0.25, "0 to 0.3 eV": 0.38, "0 to 1.5 eV": 0.49}, "shares_at_the_fermi_level_percent": {"Hf 5d": 72, "S 3p": 17, "Ag 4d": 1, "the rest": 10}, "states_at_the_fermi_level_per_eV_per_atom_of_its_element": {"Ag 4d": 0.036, "Hf 5d": 0.85, "S 3p": 0.1}}, "structure": {"cell": {"a": 7.255, "c": 19.617}, "sites": [["Ag", "3a", 0, 0, 0], ["Hf", "3b", 0, 0, 0.5], ["Hf", "9d", 0.5, 0, 0.5], ["S", "6c", 0, 0, 0.2406], ["S", "18h", 0.1661, 0.8339, 0.5749]], "relaxed_in": "r²SCAN", "starting_structure": "a calculated one from the Alexandria database"}, "ground_state": {"method": "r²SCAN", "program": "our DFT code", "energy_above_hull_meV_per_atom": 74, "magnetic_order": "none"}, "notes_on_the_results": {"notes": ["Part of Hf 5d lies far down, among the s bands, which pull its lower mark down to −12.9 eV, and can pull its centre too, which comes out at −5.31 eV, so neither is given as a value.", "Within 1.5 eV of the Fermi level the density of states, per eV and atom and averaged over about 0.1 eV, is highest (0.68) at +0.75 eV. Unaveraged, it is under 0.002, as in a gap or a very light band, from about −1.69 to −0.44 eV.", "The remaining notes are on the crystal's structure and ground state.", "The ground state's Fermi level lies about 0.4 eV above a gap of about 1.2 eV, with 1 electron between them for every 13 atoms."]}, "run_times": {"this_property": ["Our DFT code, r²SCAN single point with density of states (13 atoms, 6×6×6 k-mesh, 11×11×11 k-mesh for the density of states): 23 s on 16 vCPUs (Intel Xeon)."]}}